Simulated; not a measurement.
{"formula": "CdCl2", "space_group": "R-3m", "property": "band gap", "method": {"name": "HSE06, without phonons or spin–orbit coupling, but for the values that name the coupling", "program": "dft", "known_error": "In our tests on ten ionic halides to which it gave 4 to 6 eV, HSE06 was 1.1 to 2.6 eV narrower than the measured band gap."}, "notes": ["Coordinates of k are in the reciprocal axes of the conventional cell."], "structure": {"cell": {"a": 3.833, "c": 17.45}, "sites": [["Cd", "3a", 0, 0, 0], ["Cl", "6c", 0, 0, 0.2511]], "relaxed_in": "r²SCAN+rVV10", "starting_structure": "a measured one from the Crystallography Open Database"}, "values": {"band_gap_eV": 4.92, "gap_type": "indirect", "valence_top_at": "zone-boundary point k = (0, 0.5, 1)", "conduction_bottom_at": "Γ", "least_direct_gap_eV": 5.13, "least_direct_gap_at": "Γ", "band_gap_with_spin_orbit_eV": 4.91}, "measured": ["Measured: band gap 6.4 eV (single crystal, near-normal-incidence reflectance)."], "ground_state": {"method": "r²SCAN+rVV10", "program": "dft", "energy_above_hull_meV_per_atom": 0, "band_gap_eV": 4.11, "magnetic_order": "none"}, "notes_on_the_results": {"notes": ["The gap with spin–orbit coupling is HSE06's, less the 0.01 eV that the coupling takes from the gap in r²SCAN on this structure."]}, "run_times": {"this_property": ["HSE06 single point with band energies (3 atoms, 108 k-points, bands at 3 k-points): 7 s on 16 vCPUs (AMD EPYC).", "r²SCAN single point, 2 runs (3 atoms): 4 s (196 k-points) and 5 s (500 k-points) on 4 vCPUs (AMD EPYC).", "r²SCAN single point with band energies, 2 runs (3 atoms, 196 k-points): 4 s (bands at 9 k-points) and 7 s (bands at 98 k-points) on 4 vCPUs (AMD EPYC).", "r²SCAN+SOC single point with band energies (3 atoms, 196 k-points, with a search for the band edges over many further k-points): 9 s on 4 vCPUs (AMD EPYC).", "Together these used 3.8 vCPU-minutes.", "Of these, the runs added for a study of the band edges with spin–orbit coupling (methods run: r²SCAN, r²SCAN+SOC) used 1.9 vCPU-minutes.", "A calculation may also rest on runs that weren't added for it."]}}